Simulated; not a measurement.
{"formula": "YScRu2", "space_group": "Fm-3m", "property": "plasma frequency and Fermi velocity", "method": {"name": "r²SCAN", "program": "The DFT code and BoltzTraP2 26.3.1", "known_error": "In our tests on 28 metals, its plasma frequencies missed the measured ones by 13% in the median and were mostly too high, most of all in the magnets Fe and FeSn, at 1.7 and 2.6 times the measured."}, "notes": ["BoltzTraP2 interpolated the bands from 256 irreducible k-points. The sums over the Fermi surface are at 300 K, without spin–orbit coupling. The plasma frequency is Drude's, unscreened. All electrons are taken to have one mean free path λ, which isn't calculated. Correlations that make electrons heavier are left out."], "structure": {"cell": {"a": 6.584}, "sites": [["Y", "4a", 0, 0, 0], ["Sc", "4b", 0.5, 0.5, 0.5], ["Ru", "8c", 0.25, 0.25, 0.25]], "relaxed_in": "r²SCAN", "starting_structure": "a calculated one from the Alexandria database"}, "values": {"plasma_frequency_eV": 6.4, "rms_fermi_velocity_1e5_m_per_s": 6.79, "resistivity_times_mean_free_path_1e-16_ohm_m2": 8.61}, "ground_state": {"method": "r²SCAN", "program": "dft", "energy_above_hull_meV_per_atom": 44, "magnetic_order": "none"}, "notes_on_the_results": {"notes": ["On their own k-mesh, these sums have 0.61 states per eV and atom at the Fermi level."]}, "run_times": {"this_property": ["r²SCAN single point with band energies, 5 runs (4 atoms, 9×9×9 k-mesh): from 6 s (bands at 104 k-points) to 15 s (bands at 320 k-points) on 4 vCPUs, summing to 42 s.", "BoltzTraP2, band interpolation and Boltzmann transport, 3 runs (4 atoms, 6 bands): from 14 s (104 irreducible k-points) to 15 s (256 irreducible k-points) on 4 vCPUs (AMD EPYC), summing to 44 s.", "Together these used 5.7 vCPU-minutes."]}}